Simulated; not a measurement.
{"material": "YRh on β-Ga₂O₃(001)", "family": "contacts to zinc oxide and gallium oxide", "design": {"semiconductor": "beta-Ga2O3", "face": "(001)", "contact": "YRh"}, "name": "YRh on β-Ga₂O₃(001)", "semiconductor": "beta-Ga2O3", "semiconductor_face": "(001)", "contact": "YRh", "contact_structure": "relaxed from COD 2310893", "contact_space_group": "Pm-3m", "spin": "none, so any magnetic order is left out", "terminating_element": null, "segregated_element": null, "method": "Periodic cells of alternating semiconductor and contact, each with two interfaces and its own orientation of the contact, which takes the strain. The learned potential PET-MAD chose each cell's endings and arrangement. The DFT code then relaxed all but the semiconductor's middle in r²SCAN (PAW, 480 eV). A barrier joins r²SCAN's Fermi level to the bulk's HSE06 band edges through the electrostatic potential in that middle. It and the interface energy are means of the cell's two interfaces. The interface energy is against the bulk semiconductor and the strained contact, whose strain energy is the learned potential's, at the chemical potentials given, which are in the middle of any range that is left free, and against the pure element for any added atoms. That with no reservoir has each cell at the potentials that favour it least, of those that the two crystals allow. A relaxation has settled once its forces are under 0.12 eV/Å and the next step promises under 0.03 eV, or once they are under 0.35 eV/Å and two steps have gained under 0.03 eV.", "check_against_measurements": {"summary": "This method failed its comparison with measurements on such contacts. Against published electron barriers of 28 contacts on ZnO and β-Ga₂O₃, it was 0.57 eV off (root mean square), and 0.28 eV too low on average. The difference between two contacts was 0.75 eV off, which is worse than the 0.25 eV of predicting none, as it makes barriers vary with the metal far more than measured ones do. Compounds and interface energies are unchecked. That comparison came before the search was made to favour stoichiometric faces, and a rerun of most of its cases was still worse than predicting none. The calculated gaps of ZnO and β-Ga₂O₃ are only 2.50 and 4.19 eV, against a measured 3.35 (as quoted in Allen's thesis, University of Canterbury, 2008) and 4.88 (as quoted by Mock et al., Physical Review B 96, 245205, 2017), so hole barriers are probably too low. So these values are this method's, and aren't known to be a real contact's.", "properties": {}}, "notes": ["every interface is clean and at 0 K; the search lets the outer 3 to 4 Å of each crystal mix, which for a reactive metal can take up most or all of the contact, as that may be only 11 Å thick", "the search is short and can miss the lowest arrangement, and the barriers have no image lowering or band bending", "the k-mesh is shifted to leave out the zone's centre, so states at a band's very edge aren't sampled; a negative barrier means that the Fermi level lies in the band, and its size is rough", "in choosing the cells, any more or less O than a stoichiometric face has was priced at whichever end of the semiconductor's range of chemical potentials favours it least"], "caution": "Some of these results are doubtful; see the notes after them.", "electron_barrier_eV": -0.08, "hole_barrier_eV": 4.27, "hse06_band_gap_eV": 4.19, "interface_energy_J_per_m2": -2.43, "interface_energy_with_no_reservoir_J_per_m2": -0.31, "values_are": "means over the cells", "cells_without_a_result": 0, "barrier_standard_error_eV": 0.19, "barrier_standard_error_is": "from the 0.27 eV by which such a contact's cells usually scatter", "chemical_potentials_against_the_elements_eV": {"Ga": -2.61, "O": -1.74, "Y": -0.89, "Rh": -0.89}, "cells": [{"contact_face": "(210)", "contact_strains_percent": [0.6, -5.5], "area_angstrom2": 74.5, "formula": "Ga64O106Rh24Y29", "electron_barrier_eV": 0.01, "hole_barrier_eV": 4.18, "interface_energy_J_per_m2": -2.76, "rough_electron_barriers_at_the_semiconductors_upper_and_lower_faces_from_the_field_in_its_middle_eV": [-0.2, 0.22], "k_mesh": [4, 4, 1], "largest_force_eV_per_angstrom": 0.082, "relaxation_settled": true, "thickest_mixed_layer_angstrom": 1.4, "contact_atoms": 53, "contact_atoms_over_3.6_angstrom_from_the_semiconductors": 30, "structure_from_the_learned_potential": {"lattice_angstrom": [[4.557, 6.128, 0.0], [-7.596, 6.128, 0.0], [2.99, -2.185, 38.4]], "species": ["Y", "Y", "Y", "Rh", "Rh", "Rh", "Rh", "Y", "Rh", "Rh", "Y", "O", "Y", "Y", "Y", "Y", "Y", "O", "O", "O", "O", "O", "O", "O", "O", "Ga", "Ga", "Ga", "Ga", "O", "O", "Ga", "O", "O", "Ga", "Ga", "Ga", "O", "O", "O", "O", "O", "O", "O", "O", "Ga", "Ga", "Ga", "Ga", "O", "O", "O", "O", "Ga", "Ga", "Ga", "Ga", "O", "O", "O", "O", "O", "O", "O", "O", "Ga", "Ga", "Ga", "Ga", "O", "O", "O", "O", "Ga", "Ga", "Ga", "Ga", "O", "O", "O", "O", "O", "O", "O", "O", "Ga", "Ga", "Ga", "Ga", "O", "O", "O", "O", "Ga", "Ga", "Ga", "Ga", "O", "O", "O", "O", "O", "O", "O", "O", "Ga", "Ga", "Ga", "Ga", "O", "O", "O", "O", "Ga", "Ga", "Ga", "Ga", "O", "O", "O", "O", "O", "O", "O", "O", "Ga", "Ga", "Ga", "Ga", "O", "O", "O", "O", "Ga", "Ga", "Ga", "Ga", "O", "O", "O", "O", "O", "O", "O", "O", "Ga", "Ga", "Ga", "Ga", "O", "O", "O", "O", "Ga", "Ga", "Ga", "Ga", "O", "O", "O", "O", "O", "O", "O", "O", "Ga", "Ga", "Ga", "Ga", "O", "O", "Ga", "Ga", "O", "O", "Ga", "O", "O", "O", "O", "Y", "Ga", "O", "O", "O", "Y", "O", "Y", "Y", "Y", "O", "Rh", "Rh", "Y", "Y", "Rh", "Rh", "Rh", "Rh", "Y", "Y", "Y", "Rh", "Rh", "Rh", "Y", "Y", "Y", "Rh", "Rh", "Rh", "Y", "Y", "Y", "Rh", "Rh", "Rh", "Y", "Y", "Y", "Rh", "Rh", "Rh"], "cartesian_positions_angstrom": [[-4.036, 5.264, -16.249], [-6.455, 7.457, -16.36], [-1.566, 3.227, -15.953], [1.105, 4.013, -15.386], [-1.482, 6.075, -15.412], [-3.865, 8.226, -15.514], [1.36, 6.922, -14.859], [-3.961, 11.136, -15.057], [-5.715, 5.898, -14.286], [-0.497, 1.477, -14.182], [-1.368, 8.714, -13.713], [-1.655, 6.586, -13.284], [0.016, 5.114, -12.818], [-3.368, 5.328, -12.654], [-5.119, 8.543, -13.014], [1.949, 7.932, -12.29], [-2.868, 11.857, -12.142], [0.129, 9.482, -12.074], [-3.092, 9.624, -12.121], [-1.667, 3.865, -11.887], [1.506, 3.881, -11.798], [0.13, 6.326, -10.845], [-3.096, 6.189, -10.709], [3.058, 6.435, -10.814], [-6.098, 6.267, -10.64], [-0.027, 9.428, -10.185], [-3.066, 9.384, -10.213], [1.513, 3.366, -10.057], [-1.481, 3.441, -10.066], [-4.601, 8.409, -10.036], [1.568, 8.489, -9.96], [-1.477, 6.552, -9.691], [-1.536, 8.435, -9.95], [-0.012, 2.385, -9.856], [-4.557, 6.532, -9.5], [1.536, 6.542, -9.51], [-0.005, 0.511, -9.369], [-4.591, 4.63, -8.89], [-3.096, 10.78, -8.951], [-1.474, 4.772, -8.844], [1.548, 4.709, -8.818], [-3.081, 6.73, -8.136], [0.033, 6.77, -8.167], [-6.092, 6.725, -8.082], [3.044, 6.755, -8.111], [-1.52, 10.935, -7.428], [-3.04, 4.888, -7.402], [0.006, 4.904, -7.38], [3.04, 4.825, -7.408], [-3.024, 2.96, -7.202], [-4.569, 9.039, -7.204], [-1.53, 9.035, -7.19], [0.004, 2.963, -7.154], [0.011, 8.093, -6.824], [-3.047, 8.054, -6.813], [-6.085, 8.083, -6.777], [-1.519, 1.982, -6.786], [-3.038, 11.29, -6.3], [-4.569, 5.176, -6.287], [1.532, 5.216, -6.27], [-1.52, 5.232, -6.271], [0.005, 7.625, -5.065], [-1.518, 1.481, -5.048], [-3.044, 7.611, -5.051], [-6.08, 7.6, -5.038], [-3.038, 10.878, -4.484], [-4.557, 4.751, -4.484], [1.519, 4.751, -4.484], [-1.519, 4.751, -4.484], [0.0, 3.757, -4.196], [-4.557, 9.885, -4.196], [-3.038, 3.757, -4.196], [-1.519, 9.885, -4.196], [0.0, 1.848, -3.866], [-4.557, 7.976, -3.866], [1.519, 7.976, -3.866], [-1.519, 7.976, -3.866], [-3.038, 12.213, -3.178], [-4.557, 6.085, -3.178], [1.519, 6.085, -3.178], [-1.519, 6.085, -3.178], [0.0, 8.141, -2.462], [-1.519, 2.013, -2.462], [-3.038, 8.141, -2.462], [-6.076, 8.141, -2.462], [0.0, 6.251, -1.775], [3.038, 6.251, -1.775], [-3.038, 6.251, -1.775], [-6.076, 6.251, -1.775], [0.0, 4.341, -1.445], [3.038, 4.341, -1.445], [-3.038, 4.341, -1.445], [-1.519, 10.469, -1.445], [0.0, 9.476, -1.156], [-1.519, 3.348, -1.156], [-3.038, 9.476, -1.156], [1.519, 3.348, -1.156], [0.0, 0.476, -0.616], [-4.557, 6.604, -0.616], [1.519, 6.604, -0.616], [-1.519, 6.604, -0.616], [0.0, 9.008, 0.616], [-1.519, 2.88, 0.616], [-3.038, 9.008, 0.616], [1.519, 2.88, 0.616], [0.0, 0.008, 1.156], [-4.557, 6.136, 1.156], [1.519, 6.136, 1.156], [-1.519, 6.136, 1.156], [0.0, 5.143, 1.445], [3.038, 5.143, 1.445], [-3.038, 5.143, 1.445], [-6.076, 5.143, 1.445], [0.0, 3.233, 1.775], [-4.557, 9.361, 1.775], [-3.038, 3.233, 1.775], [-1.519, 9.361, 1.775], [0.0, 1.343, 2.462], [-4.557, 7.471, 2.462], [1.519, 7.471, 2.462], [-1.519, 7.471, 2.462], [0.0, 9.527, 3.178], [-1.519, 3.399, 3.178], [-3.038, 9.527, 3.178], [1.519, 3.399, 3.178], [0.0, 7.636, 3.866], [-1.519, 1.509, 3.866], [-3.038, 7.636, 3.866], [-6.076, 7.636, 3.866], [0.0, 5.727, 4.196], [3.038, 5.727, 4.196], [-3.038, 5.727, 4.196], [-6.076, 5.727, 4.196], [-4.557, 4.734, 4.484], [-1.519, 4.734, 4.484], [-3.038, 10.861, 4.484], [1.519, 4.734, 4.484], [-0.002, 1.865, 5.069], [-4.553, 7.999, 5.085], [1.521, 7.999, 5.031], [-1.52, 8.005, 5.043], [-4.582, 4.297, 6.286], [-1.549, 4.298, 6.284], [-2.988, 10.478, 6.327], [1.509, 4.288, 6.275], [1.537, 7.458, 6.739], [-1.548, 7.51, 6.769], [0.013, 1.379, 6.813], [-4.544, 7.583, 6.865], [3.052, 6.517, 7.183], [-0.013, 6.561, 7.201], [-3.05, 6.567, 7.243], [-6.053, 6.612, 7.285], [-0.023, 4.636, 7.369], [3.047, 4.618, 7.379], [-3.093, 4.639, 7.425], [-1.463, 10.829, 7.513], [-3.006, 2.643, 8.057], [-1.562, 8.817, 8.13], [-0.003, 2.744, 8.145], [-4.517, 8.958, 8.168], [1.467, 4.796, 8.818], [-1.583, 4.807, 8.812], [-4.492, 4.646, 8.887], [-2.917, 11.029, 9.014], [0.014, 8.815, 9.268], [-1.512, 2.935, 9.418], [-2.995, 9.163, 9.524], [1.435, 3.0, 9.59], [3.07, 7.138, 9.91], [-0.102, 7.045, 10.04], [1.516, 6.102, 10.072], [-1.721, 6.123, 10.068], [-5.93, 7.314, 10.185], [-3.121, 7.326, 10.174], [-7.439, 6.282, 10.292], [-3.01, 3.024, 10.638], [-4.598, 9.507, 10.774], [-1.384, 9.377, 10.758], [-0.153, 3.304, 10.821], [-4.326, 4.671, 11.21], [-4.506, 7.687, 11.459], [1.677, 5.776, 11.89], [-1.953, 5.689, 11.888], [4.404, 6.32, 12.162], [-1.869, 1.767, 12.204], [-4.882, 6.236, 12.633], [-1.439, 8.005, 12.587], [-0.093, 4.673, 12.71], [-4.161, 10.546, 12.864], [-3.52, 8.425, 12.918], [0.881, 8.883, 14.003], [-1.526, 10.558, 14.183], [-6.427, 7.244, 14.122], [-3.339, 5.459, 14.321], [-1.031, 3.054, 14.683], [1.597, 3.921, 15.149], [-0.799, 6.085, 15.229], [-3.426, 8.273, 15.261], [1.827, 6.862, 15.739], [-0.769, 8.889, 16.107], [-3.341, 10.927, 16.221], [-5.236, 5.742, 16.686], [-0.174, 1.529, 16.781], [-2.692, 3.645, 16.733], [-5.184, 8.458, 17.523], [-0.057, 4.411, 17.434], [-2.625, 6.466, 17.473], [-2.562, 9.303, 18.384], [2.525, 5.213, 18.407], [0.075, 7.205, 18.287], [-6.984, 6.082, 19.181], [-1.911, 1.945, 19.033], [-4.417, 4.038, 19.011], [-4.371, 6.888, 19.865], [0.754, 2.789, 19.941], [-1.755, 4.78, 19.768], [-4.221, 9.684, 20.849], [0.864, 5.632, 20.752], [-1.69, 7.625, 20.495], [-1.567, 10.567, 21.257], [3.434, 6.395, 21.511], [0.916, 8.472, 21.318]]}, "structure_relaxed_in_r2scan": {"lattice_angstrom": [[4.557, 6.128, 0.0], [-7.596, 6.128, 0.0], [3.001, -2.201, 38.414]], "species": ["Y", "Y", "Y", "Rh", "Rh", "Rh", "Rh", "Y", "Rh", "Rh", "Y", "O", "Y", "Y", "Y", "Y", "Y", "O", "O", "O", "O", "O", "O", "O", "O", "Ga", "Ga", "Ga", "Ga", "O", "O", "Ga", "O", "O", "Ga", "Ga", "Ga", "O", "O", "O", "O", "O", "O", "O", "O", "Ga", "Ga", "Ga", "Ga", "O", "O", "O", "O", "Ga", "Ga", "Ga", "Ga", "O", "O", "O", "O", "O", "O", "O", "O", "Ga", "Ga", "Ga", "Ga", "O", "O", "O", "O", "Ga", "Ga", "Ga", "Ga", "O", "O", "O", "O", "O", "O", "O", "O", "Ga", "Ga", "Ga", "Ga", "O", "O", "O", "O", "Ga", "Ga", "Ga", "Ga", "O", "O", "O", "O", "O", "O", "O", "O", "Ga", "Ga", "Ga", "Ga", "O", "O", "O", "O", "Ga", "Ga", "Ga", "Ga", "O", "O", "O", "O", "O", "O", "O", "O", "Ga", "Ga", "Ga", "Ga", "O", "O", "O", "O", "Ga", "Ga", "Ga", "Ga", "O", "O", "O", "O", "O", "O", "O", "O", "Ga", "Ga", "Ga", "Ga", "O", "O", "O", "O", "Ga", "Ga", "Ga", "Ga", "O", "O", "O", "O", "O", "O", "O", "O", "Ga", "Ga", "Ga", "Ga", "O", "O", "Ga", "Ga", "O", "O", "Ga", "O", "O", "O", "O", "Y", "Ga", "O", "O", "O", "Y", "O", "Y", "Y", "Y", "O", "Rh", "Rh", "Y", "Y", "Rh", "Rh", "Rh", "Rh", "Y", "Y", "Y", "Rh", "Rh", "Rh", "Y", "Y", "Y", "Rh", "Rh", "Rh", "Y", "Y", "Y", "Rh", "Rh", "Rh", "Y", "Y", "Y", "Rh", "Rh", "Rh"], "cartesian_positions_angstrom": [[-4.044, 5.292, -16.29], [-6.442, 7.5, -16.387], [-1.599, 3.218, -15.937], [1.112, 4.004, -15.339], [-1.566, 6.08, -15.4], [-3.806, 8.262, -15.539], [1.352, 6.977, -14.821], [-3.967, 11.22, -15.104], [-5.709, 5.905, -14.288], [-0.447, 1.535, -14.152], [-1.286, 8.708, -13.814], [-1.643, 6.609, -13.262], [0.021, 5.117, -12.857], [-3.35, 5.359, -12.682], [-5.144, 8.616, -13.136], [1.989, 7.954, -12.315], [-2.828, 11.848, -12.168], [0.132, 9.499, -12.066], [-3.09, 9.639, -12.066], [-1.66, 3.907, -11.849], [1.517, 3.898, -11.788], [0.121, 6.307, -10.806], [-3.098, 6.208, -10.69], [3.084, 6.437, -10.77], [-6.115, 6.258, -10.587], [-0.021, 9.426, -10.206], [-3.065, 9.37, -10.212], [1.518, 3.362, -10.074], [-1.483, 3.443, -10.065], [-4.596, 8.424, -9.905], [1.569, 8.486, -9.932], [-1.473, 6.548, -9.729], [-1.526, 8.44, -9.873], [-0.01, 2.405, -9.778], [-4.559, 6.536, -9.506], [1.541, 6.538, -9.526], [-0.012, 0.512, -9.386], [-4.583, 4.621, -8.864], [-3.085, 10.763, -8.889], [-1.486, 4.771, -8.815], [1.549, 4.701, -8.793], [-3.105, 6.725, -8.095], [0.049, 6.764, -8.13], [-6.108, 6.719, -8.046], [3.051, 6.748, -8.083], [-1.53, 10.937, -7.446], [-3.045, 4.89, -7.418], [0.008, 4.912, -7.396], [3.043, 4.828, -7.418], [-3.025, 2.966, -7.134], [-4.57, 9.054, -7.098], [-1.533, 9.045, -7.104], [0.002, 2.978, -7.071], [0.01, 8.091, -6.826], [-3.051, 8.052, -6.81], [-6.09, 8.08, -6.78], [-1.517, 1.977, -6.792], [-3.04, 11.299, -6.271], [-4.574, 5.172, -6.268], [1.532, 5.224, -6.248], [-1.521, 5.235, -6.251], [0.006, 7.638, -5.037], [-1.518, 1.498, -5.023], [-3.042, 7.618, -5.021], [-6.08, 7.613, -5.01], [-3.038, 10.878, -4.484], [-4.557, 4.751, -4.484], [1.519, 4.751, -4.484], [-1.519, 4.751, -4.484], [0.0, 3.757, -4.196], [-4.557, 9.885, -4.196], [-3.038, 3.757, -4.196], [-1.519, 9.885, -4.196], [0.0, 1.848, -3.866], [-4.557, 7.976, -3.866], [1.519, 7.976, -3.866], [-1.519, 7.976, -3.866], [-3.038, 12.213, -3.178], [-4.557, 6.085, -3.178], [1.519, 6.085, -3.178], [-1.519, 6.085, -3.178], [0.0, 8.141, -2.462], [-1.519, 2.013, -2.462], [-3.038, 8.141, -2.462], [-6.076, 8.141, -2.462], [0.0, 6.251, -1.775], [3.038, 6.251, -1.775], [-3.038, 6.251, -1.775], [-6.076, 6.251, -1.775], [0.0, 4.341, -1.445], [3.038, 4.341, -1.445], [-3.038, 4.341, -1.445], [-1.519, 10.469, -1.445], [0.0, 9.476, -1.156], [-1.519, 3.348, -1.156], [-3.038, 9.476, -1.156], [1.519, 3.348, -1.156], [0.0, 0.476, -0.616], [-4.557, 6.604, -0.616], [1.519, 6.604, -0.616], [-1.519, 6.604, -0.616], [0.0, 9.008, 0.616], [-1.519, 2.88, 0.616], [-3.038, 9.008, 0.616], [1.519, 2.88, 0.616], [0.0, 0.008, 1.156], [-4.557, 6.136, 1.156], [1.519, 6.136, 1.156], [-1.519, 6.136, 1.156], [0.0, 5.143, 1.445], [3.038, 5.143, 1.445], [-3.038, 5.143, 1.445], [-6.076, 5.143, 1.445], [0.0, 3.233, 1.775], [-4.557, 9.361, 1.775], [-3.038, 3.233, 1.775], [-1.519, 9.361, 1.775], [0.0, 1.343, 2.462], [-4.557, 7.471, 2.462], [1.519, 7.471, 2.462], [-1.519, 7.471, 2.462], [0.0, 9.527, 3.178], [-1.519, 3.399, 3.178], [-3.038, 9.527, 3.178], [1.519, 3.399, 3.178], [0.0, 7.636, 3.866], [-1.519, 1.509, 3.866], [-3.038, 7.636, 3.866], [-6.076, 7.636, 3.866], [0.0, 5.727, 4.196], [3.038, 5.727, 4.196], [-3.038, 5.727, 4.196], [-6.076, 5.727, 4.196], [-4.557, 4.734, 4.484], [-1.519, 4.734, 4.484], [-3.038, 10.861, 4.484], [1.519, 4.734, 4.484], [-0.002, 1.851, 5.038], [-4.553, 7.984, 5.055], [1.521, 7.982, 5.003], [-1.519, 7.991, 5.014], [-4.575, 4.285, 6.257], [-1.545, 4.275, 6.254], [-2.982, 10.471, 6.298], [1.516, 4.271, 6.25], [1.535, 7.462, 6.741], [-1.541, 7.516, 6.772], [0.015, 1.379, 6.812], [-4.539, 7.578, 6.87], [3.056, 6.505, 7.109], [-0.011, 6.536, 7.101], [-3.044, 6.55, 7.159], [-6.049, 6.593, 7.207], [-0.022, 4.622, 7.37], [3.057, 4.609, 7.388], [-3.097, 4.625, 7.443], [-1.445, 10.817, 7.532], [-3.008, 2.644, 8.031], [-1.553, 8.822, 8.1], [-0.004, 2.742, 8.11], [-4.501, 8.952, 8.13], [1.479, 4.79, 8.784], [-1.575, 4.801, 8.773], [-4.492, 4.648, 8.86], [-2.923, 11.016, 8.971], [0.012, 8.856, 9.306], [-1.503, 2.92, 9.412], [-2.981, 9.154, 9.534], [1.427, 3.007, 9.619], [3.077, 7.118, 9.869], [-0.098, 7.028, 9.941], [1.511, 6.099, 10.055], [-1.728, 6.12, 10.049], [-5.948, 7.319, 10.141], [-3.118, 7.324, 10.1], [-7.434, 6.263, 10.281], [-2.994, 2.991, 10.602], [-4.587, 9.48, 10.739], [-1.368, 9.334, 10.746], [-0.152, 3.309, 10.78], [-4.293, 4.521, 11.479], [-4.492, 7.626, 11.399], [1.652, 5.737, 11.854], [-1.941, 5.671, 11.837], [4.406, 6.286, 12.123], [-1.866, 1.723, 12.19], [-4.887, 6.253, 12.631], [-1.446, 7.936, 12.655], [-0.112, 4.652, 12.757], [-4.15, 10.505, 12.851], [-3.524, 8.398, 12.864], [0.875, 9.025, 13.946], [-1.568, 10.566, 14.219], [-6.438, 7.278, 14.135], [-3.402, 5.54, 14.43], [-1.072, 2.938, 14.628], [1.643, 3.978, 15.091], [-0.809, 6.197, 15.154], [-3.435, 8.326, 15.19], [1.822, 6.898, 15.717], [-0.793, 8.908, 16.124], [-3.361, 10.947, 16.239], [-5.261, 5.749, 16.743], [-0.183, 1.504, 16.805], [-2.731, 3.664, 16.752], [-5.21, 8.479, 17.534], [-0.101, 4.403, 17.294], [-2.638, 6.495, 17.501], [-2.587, 9.314, 18.419], [2.487, 5.205, 18.379], [0.062, 7.176, 18.275], [-7.026, 6.086, 19.237], [-1.93, 1.95, 18.994], [-4.422, 4.056, 19.019], [-4.37, 6.924, 19.871], [0.73, 2.787, 19.919], [-1.747, 4.793, 19.738], [-4.222, 9.673, 20.946], [0.866, 5.601, 20.691], [-1.663, 7.645, 20.496], [-1.543, 10.592, 21.224], [3.37, 6.435, 21.575], [0.953, 8.467, 21.315]]}}, {"contact_face": "(210)", "contact_strains_percent": [0.6, -5.5], "area_angstrom2": 74.5, "formula": "Ga64O104Rh23Y27", "electron_barrier_eV": -0.18, "hole_barrier_eV": 4.36, "interface_energy_J_per_m2": -2.1, "rough_electron_barriers_at_the_semiconductors_upper_and_lower_faces_from_the_field_in_its_middle_eV": [-0.23, -0.12], "k_mesh": [4, 4, 1], "largest_force_eV_per_angstrom": 0.084, "relaxation_settled": true, "thickest_mixed_layer_angstrom": 0.0, "contact_atoms": 50, "contact_atoms_over_3.6_angstrom_from_the_semiconductors": 30, "structure_from_the_learned_potential": {"lattice_angstrom": [[4.557, 6.128, 0.0], [-7.596, 6.128, 0.0], [3.976, 0.139, 37.396]], "species": ["Y", "Y", "Y", "Rh", "Rh", "Rh", "Rh", "Y", "Rh", "Y", "Y", "Y", "Y", "Y", "O", "O", "O", "O", "O", "O", "O", "O", "Ga", "Ga", "Ga", "Ga", "O", "O", "O", "O", "Ga", "Ga", "Ga", "Ga", "O", "O", "O", "O", "O", "O", "O", "O", "Ga", "Ga", "Ga", "Ga", "O", "O", "O", "O", "Ga", "Ga", "Ga", "Ga", "O", "O", "O", "O", "O", "O", "O", "O", "Ga", "Ga", "Ga", "Ga", "O", "O", "O", "O", "Ga", "Ga", "Ga", "Ga", "O", "O", "O", "O", "O", "O", "O", "O", "Ga", "Ga", "Ga", "Ga", "O", "O", "O", "O", "Ga", "Ga", "Ga", "Ga", "O", "O", "O", "O", "O", "O", "O", "O", "Ga", "Ga", "Ga", "Ga", "O", "O", "O", "O", "Ga", "Ga", "Ga", "Ga", "O", "O", "O", "O", "O", "O", "O", "O", "Ga", "Ga", "Ga", "Ga", "O", "O", "O", "O", "Ga", "Ga", "Ga", "Ga", "O", "O", "O", "O", "O", "O", "O", "O", "Ga", "Ga", "Ga", "Ga", "O", "O", "O", "O", "Ga", "Ga", "Ga", "Ga", "O", "O", "O", "O", "O", "O", "O", "O", "Ga", "Ga", "Ga", "Ga", "O", "O", "O", "O", "Ga", "Ga", "Ga", "Ga", "O", "O", "O", "O", "O", "O", "O", "O", "Y", "Y", "Y", "Y", "Y", "Rh", "Y", "Rh", "Rh", "Rh", "Rh", "Rh", "Y", "Y", "Y", "Rh", "Rh", "Rh", "Y", "Y", "Y", "Rh", "Rh", "Rh", "Y", "Y", "Y", "Rh", "Rh", "Rh", "Y", "Y", "Y", "Rh", "Rh", "Rh"], "cartesian_positions_angstrom": [[-3.171, 8.5, -15.626], [1.886, 4.381, -15.678], [-0.574, 6.498, -15.554], [-0.664, 3.521, -14.854], [-5.885, 7.613, -14.729], [-3.264, 5.768, -14.637], [3.594, 6.734, -14.436], [-3.181, 2.872, -13.67], [-1.496, 8.079, -13.537], [-1.584, 11.024, -13.402], [2.53, 5.232, -12.439], [-1.452, 5.623, -12.325], [-4.239, 7.808, -12.314], [-0.035, 1.914, -12.259], [-0.18, 9.717, -12.159], [-3.262, 10.008, -11.957], [-1.666, 3.472, -11.844], [1.602, 3.358, -11.799], [-6.022, 6.526, -11.016], [-3.014, 6.299, -10.832], [0.005, 6.12, -10.734], [3.095, 6.444, -10.76], [-0.047, 9.457, -10.349], [-2.97, 9.566, -10.172], [-1.643, 3.293, -9.983], [1.578, 3.265, -9.937], [-1.538, 8.47, -9.942], [-4.435, 8.431, -9.919], [-0.031, 2.362, -9.854], [1.393, 8.447, -9.834], [-4.552, 6.49, -9.58], [1.475, 6.572, -9.535], [-1.523, 6.609, -9.464], [0.016, 0.448, -9.49], [-4.613, 4.663, -9.011], [-3.007, 10.865, -8.893], [1.576, 4.708, -8.836], [-1.554, 4.694, -8.819], [-6.059, 6.763, -8.195], [-3.056, 6.717, -8.144], [-0.016, 6.728, -8.12], [3.037, 6.758, -8.132], [-1.512, 10.958, -7.446], [-3.031, 4.854, -7.397], [3.034, 4.885, -7.377], [-0.007, 4.869, -7.369], [-4.563, 9.074, -7.208], [-1.529, 9.049, -7.207], [0.01, 2.943, -7.18], [-3.031, 2.944, -7.162], [-3.051, 8.076, -6.817], [0.0, 8.094, -6.808], [-6.069, 8.074, -6.804], [-1.515, 1.957, -6.791], [-3.021, 11.327, -6.296], [-4.568, 5.182, -6.313], [1.516, 5.222, -6.268], [-1.523, 5.216, -6.266], [-0.001, 7.62, -5.059], [-1.515, 1.476, -5.05], [-3.046, 7.615, -5.065], [-6.074, 7.6, -5.061], [-3.038, 10.878, -4.484], [-4.557, 4.751, -4.484], [1.519, 4.751, -4.484], [-1.519, 4.751, -4.484], [0.0, 3.757, -4.196], [-4.557, 9.885, -4.196], [-3.038, 3.757, -4.196], [-1.519, 9.885, -4.196], [0.0, 1.848, -3.866], [-4.557, 7.976, -3.866], [1.519, 7.976, -3.866], [-1.519, 7.976, -3.866], [-3.038, 12.213, -3.178], [-4.557, 6.085, -3.178], [1.519, 6.085, -3.178], [-1.519, 6.085, -3.178], [0.0, 8.141, -2.462], [-1.519, 2.013, -2.462], [-3.038, 8.141, -2.462], [-6.076, 8.141, -2.462], [0.0, 6.251, -1.775], [3.038, 6.251, -1.775], [-3.038, 6.251, -1.775], [-6.076, 6.251, -1.775], [0.0, 4.341, -1.445], [3.038, 4.341, -1.445], [-3.038, 4.341, -1.445], [-1.519, 10.469, -1.445], [0.0, 9.476, -1.156], [-1.519, 3.348, -1.156], [-3.038, 9.476, -1.156], [1.519, 3.348, -1.156], [0.0, 0.476, -0.616], [-4.557, 6.604, -0.616], [1.519, 6.604, -0.616], [-1.519, 6.604, -0.616], [0.0, 9.008, 0.616], [-1.519, 2.88, 0.616], [-3.038, 9.008, 0.616], [1.519, 2.88, 0.616], [0.0, 0.008, 1.156], [-4.557, 6.136, 1.156], [1.519, 6.136, 1.156], [-1.519, 6.136, 1.156], [0.0, 5.143, 1.445], [3.038, 5.143, 1.445], [-3.038, 5.143, 1.445], [-6.076, 5.143, 1.445], [0.0, 3.233, 1.775], [-4.557, 9.361, 1.775], [-3.038, 3.233, 1.775], [-1.519, 9.361, 1.775], [0.0, 1.343, 2.462], [-4.557, 7.471, 2.462], [1.519, 7.471, 2.462], [-1.519, 7.471, 2.462], [0.0, 9.527, 3.178], [-1.519, 3.399, 3.178], [-3.038, 9.527, 3.178], [1.519, 3.399, 3.178], [0.0, 7.636, 3.866], [-1.519, 1.509, 3.866], [-3.038, 7.636, 3.866], [-6.076, 7.636, 3.866], [0.0, 5.727, 4.196], [3.038, 5.727, 4.196], [-3.038, 5.727, 4.196], [-6.076, 5.727, 4.196], [-4.557, 4.734, 4.484], [-1.519, 4.734, 4.484], [-3.038, 10.861, 4.484], [1.519, 4.734, 4.484], [-0.001, 1.865, 5.058], [-4.553, 8.001, 5.068], [1.517, 8.003, 5.044], [-1.52, 8.015, 5.068], [-4.58, 4.28, 6.297], [-1.512, 4.283, 6.265], [-3.029, 10.415, 6.323], [1.518, 4.285, 6.27], [1.531, 7.476, 6.765], [0.004, 1.391, 6.806], [-1.531, 7.559, 6.815], [-4.556, 7.561, 6.83], [3.051, 6.52, 7.163], [-6.066, 6.557, 7.202], [-3.039, 6.562, 7.204], [-0.017, 6.557, 7.2], [-3.03, 4.631, 7.349], [0.002, 4.621, 7.384], [3.024, 4.618, 7.419], [-1.537, 10.78, 7.457], [-3.006, 2.715, 8.068], [-0.013, 2.757, 8.103], [-4.57, 8.906, 8.163], [-1.537, 8.845, 8.253], [1.516, 4.809, 8.819], [-1.613, 4.787, 8.827], [-4.604, 4.744, 8.872], [-3.003, 10.93, 9.053], [0.092, 8.987, 9.324], [1.49, 2.886, 9.487], [-1.489, 2.904, 9.535], [-3.103, 9.147, 9.713], [3.066, 7.15, 9.866], [-0.046, 7.14, 9.895], [-6.144, 7.136, 9.917], [-3.24, 7.196, 9.915], [-1.662, 6.229, 9.933], [1.558, 6.15, 10.056], [-4.709, 6.052, 10.142], [4.526, 6.165, 10.37], [-0.024, 3.359, 10.665], [-3.159, 3.055, 10.701], [-4.7, 9.295, 10.878], [-1.849, 9.088, 11.34], [-1.731, 6.127, 11.794], [1.514, 5.945, 11.901], [-4.525, 5.621, 11.94], [-2.986, 11.957, 12.158], [-0.098, 7.532, 12.304], [-3.524, 7.788, 12.36], [-2.723, 4.298, 12.411], [1.216, 3.788, 12.425], [-1.624, 10.585, 13.306], [-6.197, 7.492, 13.705], [3.091, 6.47, 13.69], [-1.108, 3.055, 14.054], [0.783, 8.74, 14.508], [-4.328, 9.748, 14.726], [-1.808, 7.871, 14.847], [0.61, 5.836, 14.952], [-1.896, 4.984, 15.75], [-4.442, 6.946, 15.672], [0.716, 2.901, 15.879], [-4.568, 4.193, 16.437], [-2.01, 2.045, 16.508], [-7.13, 6.093, 16.23], [-0.088, 7.454, 17.19], [2.47, 5.415, 17.124], [-2.634, 9.486, 17.008], [-2.726, 6.606, 18.044], [-0.178, 4.614, 18.085], [-5.222, 8.656, 18.084], [-2.807, 3.754, 18.793], [-0.315, 1.714, 18.797], [-5.415, 5.769, 18.669], [-0.942, 9.056, 19.462], [1.622, 7.004, 19.519], [-3.447, 11.085, 19.486], [-1.03, 6.153, 20.472], [1.526, 4.185, 20.415], [-3.564, 8.188, 20.309], [-3.647, 5.302, 21.057], [-1.059, 3.421, 21.303], [-6.218, 7.456, 21.005]]}, "structure_relaxed_in_r2scan": {"lattice_angstrom": [[4.557, 6.128, 0.0], [-7.596, 6.128, 0.0], [3.954, 0.066, 37.405]], "species": ["Y", "Y", "Y", "Rh", "Rh", "Rh", "Rh", "Y", "Rh", "Y", "Y", "Y", "Y", "Y", "O", "O", "O", "O", "O", "O", "O", "O", "Ga", "Ga", "Ga", "Ga", "O", "O", "O", "O", "Ga", "Ga", "Ga", "Ga", "O", "O", "O", "O", "O", "O", "O", "O", "Ga", "Ga", "Ga", "Ga", "O", "O", "O", "O", "Ga", "Ga", "Ga", "Ga", "O", "O", "O", "O", "O", "O", "O", "O", "Ga", "Ga", "Ga", "Ga", "O", "O", "O", "O", "Ga", "Ga", "Ga", "Ga", "O", "O", "O", "O", "O", "O", "O", "O", "Ga", "Ga", "Ga", "Ga", "O", "O", "O", "O", "Ga", "Ga", "Ga", "Ga", "O", "O", "O", "O", "O", "O", "O", "O", "Ga", "Ga", "Ga", "Ga", "O", "O", "O", "O", "Ga", "Ga", "Ga", "Ga", "O", "O", "O", "O", "O", "O", "O", "O", "Ga", "Ga", "Ga", "Ga", "O", "O", "O", "O", "Ga", "Ga", "Ga", "Ga", "O", "O", "O", "O", "O", "O", "O", "O", "Ga", "Ga", "Ga", "Ga", "O", "O", "O", "O", "Ga", "Ga", "Ga", "Ga", "O", "O", "O", "O", "O", "O", "O", "O", "Ga", "Ga", "Ga", "Ga", "O", "O", "O", "O", "Ga", "Ga", "Ga", "Ga", "O", "O", "O", "O", "O", "O", "O", "O", "Y", "Y", "Y", "Y", "Y", "Rh", "Y", "Rh", "Rh", "Rh", "Rh", "Rh", "Y", "Y", "Y", "Rh", "Rh", "Rh", "Y", "Y", "Y", "Rh", "Rh", "Rh", "Y", "Y", "Y", "Rh", "Rh", "Rh", "Y", "Y", "Y", "Rh", "Rh", "Rh"], "cartesian_positions_angstrom": [[-3.167, 8.564, -15.638], [1.884, 4.463, -15.67], [-0.595, 6.543, -15.568], [-0.646, 3.603, -14.809], [-5.84, 7.684, -14.662], [-3.302, 5.791, -14.591], [3.597, 6.742, -14.415], [-3.196, 2.92, -13.685], [-1.557, 8.06, -13.528], [-1.548, 11.047, -13.434], [2.576, 5.234, -12.46], [-1.41, 5.62, -12.365], [-4.176, 7.83, -12.335], [-0.012, 2.039, -12.371], [-0.19, 9.714, -12.156], [-3.229, 10.043, -11.924], [-1.701, 3.49, -11.815], [1.633, 3.4, -11.75], [-6.049, 6.481, -10.9], [-3.004, 6.286, -10.796], [-0.024, 6.132, -10.691], [3.051, 6.405, -10.719], [-0.041, 9.453, -10.355], [-2.973, 9.561, -10.16], [-1.641, 3.28, -9.986], [1.571, 3.252, -9.923], [-1.531, 8.487, -9.884], [-4.434, 8.428, -9.883], [-0.038, 2.348, -9.858], [1.389, 8.447, -9.788], [-4.546, 6.481, -9.591], [1.471, 6.565, -9.547], [-1.529, 6.607, -9.488], [0.042, 0.428, -9.56], [-4.595, 4.656, -8.958], [-3.017, 10.856, -8.856], [1.551, 4.688, -8.791], [-1.55, 4.673, -8.79], [-6.06, 6.749, -8.151], [-3.045, 6.716, -8.116], [-0.026, 6.722, -8.092], [3.033, 6.748, -8.104], [-1.511, 10.971, -7.451], [-3.036, 4.85, -7.417], [3.036, 4.896, -7.39], [-0.01, 4.868, -7.382], [-4.564, 9.082, -7.138], [-1.53, 9.068, -7.126], [0.009, 2.943, -7.117], [-3.035, 2.948, -7.087], [-3.049, 8.073, -6.823], [-0.003, 8.087, -6.814], [-6.07, 8.064, -6.806], [-1.516, 1.945, -6.798], [-3.024, 11.331, -6.27], [-4.564, 5.185, -6.287], [1.514, 5.223, -6.247], [-1.526, 5.213, -6.248], [-0.002, 7.631, -5.033], [-1.515, 1.491, -5.024], [-3.044, 7.628, -5.039], [-6.074, 7.617, -5.032], [-3.038, 10.878, -4.484], [-4.557, 4.751, -4.484], [1.519, 4.751, -4.484], [-1.519, 4.751, -4.484], [0.0, 3.757, -4.196], [-4.557, 9.885, -4.196], [-3.038, 3.757, -4.196], [-1.519, 9.885, -4.196], [0.0, 1.848, -3.866], [-4.557, 7.976, -3.866], [1.519, 7.976, -3.866], [-1.519, 7.976, -3.866], [-3.038, 12.213, -3.178], [-4.557, 6.085, -3.178], [1.519, 6.085, -3.178], [-1.519, 6.085, -3.178], [0.0, 8.141, -2.462], [-1.519, 2.013, -2.462], [-3.038, 8.141, -2.462], [-6.076, 8.141, -2.462], [0.0, 6.251, -1.775], [3.038, 6.251, -1.775], [-3.038, 6.251, -1.775], [-6.076, 6.251, -1.775], [0.0, 4.341, -1.445], [3.038, 4.341, -1.445], [-3.038, 4.341, -1.445], [-1.519, 10.469, -1.445], [0.0, 9.476, -1.156], [-1.519, 3.348, -1.156], [-3.038, 9.476, -1.156], [1.519, 3.348, -1.156], [0.0, 0.476, -0.616], [-4.557, 6.604, -0.616], [1.519, 6.604, -0.616], [-1.519, 6.604, -0.616], [0.0, 9.008, 0.616], [-1.519, 2.88, 0.616], [-3.038, 9.008, 0.616], [1.519, 2.88, 0.616], [0.0, 0.008, 1.156], [-4.557, 6.136, 1.156], [1.519, 6.136, 1.156], [-1.519, 6.136, 1.156], [0.0, 5.143, 1.445], [3.038, 5.143, 1.445], [-3.038, 5.143, 1.445], [-6.076, 5.143, 1.445], [0.0, 3.233, 1.775], [-4.557, 9.361, 1.775], [-3.038, 3.233, 1.775], [-1.519, 9.361, 1.775], [0.0, 1.343, 2.462], [-4.557, 7.471, 2.462], [1.519, 7.471, 2.462], [-1.519, 7.471, 2.462], [0.0, 9.527, 3.178], [-1.519, 3.399, 3.178], [-3.038, 9.527, 3.178], [1.519, 3.399, 3.178], [0.0, 7.636, 3.866], [-1.519, 1.509, 3.866], [-3.038, 7.636, 3.866], [-6.076, 7.636, 3.866], [0.0, 5.727, 4.196], [3.038, 5.727, 4.196], [-3.038, 5.727, 4.196], [-6.076, 5.727, 4.196], [-4.557, 4.734, 4.484], [-1.519, 4.734, 4.484], [-3.038, 10.861, 4.484], [1.519, 4.734, 4.484], [-0.001, 1.853, 5.032], [-4.556, 7.985, 5.041], [1.518, 7.988, 5.019], [-1.52, 7.998, 5.038], [-4.578, 4.277, 6.27], [-1.514, 4.273, 6.244], [-3.034, 10.403, 6.295], [1.516, 4.282, 6.252], [1.527, 7.484, 6.77], [0.001, 1.39, 6.809], [-1.531, 7.563, 6.817], [-4.564, 7.555, 6.831], [3.047, 6.509, 7.095], [-6.073, 6.534, 7.128], [-3.041, 6.552, 7.134], [-0.018, 6.547, 7.136], [-3.032, 4.621, 7.357], [0.002, 4.615, 7.396], [3.026, 4.608, 7.436], [-1.543, 10.759, 7.461], [-3.023, 2.722, 8.043], [-0.014, 2.754, 8.079], [-4.599, 8.897, 8.131], [-1.514, 8.852, 8.211], [1.515, 4.823, 8.798], [-1.592, 4.802, 8.789], [-4.598, 4.748, 8.84], [-3.02, 10.913, 8.995], [0.089, 8.993, 9.351], [1.501, 2.877, 9.499], [-1.477, 2.903, 9.544], [-3.092, 9.156, 9.771], [3.073, 7.144, 9.816], [-0.038, 7.154, 9.9], [-6.146, 7.114, 9.869], [-3.227, 7.199, 9.872], [-1.649, 6.237, 9.929], [1.557, 6.161, 10.06], [-4.69, 6.063, 10.127], [4.524, 6.154, 10.349], [-0.003, 3.346, 10.642], [-3.105, 3.084, 10.654], [-4.708, 9.286, 10.853], [-1.823, 9.084, 11.28], [-1.734, 6.08, 11.76], [1.534, 5.949, 11.884], [-4.514, 5.591, 11.896], [-3.006, 11.881, 12.108], [-0.127, 7.456, 12.396], [-3.558, 7.768, 12.397], [-2.72, 4.27, 12.414], [1.173, 3.798, 12.46], [-1.604, 10.609, 13.306], [-6.132, 7.566, 13.801], [3.133, 6.434, 13.676], [-1.1, 2.998, 14.103], [0.792, 8.791, 14.491], [-4.313, 9.788, 14.687], [-1.851, 7.878, 14.783], [0.632, 5.876, 14.957], [-1.869, 5.016, 15.741], [-4.437, 6.954, 15.721], [0.747, 2.954, 15.938], [-4.537, 4.232, 16.452], [-1.986, 2.066, 16.546], [-7.126, 6.102, 16.214], [-0.077, 7.497, 17.165], [2.492, 5.459, 17.139], [-2.628, 9.507, 16.997], [-2.708, 6.636, 18.063], [-0.158, 4.663, 18.112], [-5.192, 8.687, 18.128], [-2.804, 3.767, 18.777], [-0.312, 1.719, 18.822], [-5.42, 5.766, 18.708], [-0.961, 9.035, 19.463], [1.604, 6.997, 19.509], [-3.461, 11.045, 19.478], [-1.04, 6.147, 20.493], [1.509, 4.164, 20.436], [-3.588, 8.15, 20.395], [-3.653, 5.252, 21.056], [-1.07, 3.409, 21.332], [-6.257, 7.439, 21.033]]}}], "notes_on_the_results": {"notes": ["in cell 1 one or more of the contact's atoms have at least four O neighbours, as in their oxide, which the mixed layer's thickness can miss; the barrier is that of this reacted interface", "in cells 1 and 2 the two interfaces together hold much more O than the semiconductor's formula gives, as the search could add and remove atoms; a real contact with less O to draw on could have another barrier", "at electron barriers under 0.31 eV the Fermi level is inside r²SCAN's own conduction band, whose electrons may hold the barrier up", "a negative interface energy may mean that the two crystals gain by reacting, or may come from where a free chemical potential was put in its range. The barrier is that of the arrangements found, and another search could give a different one", "the search could add or remove atoms at the chemical potentials given, as if from a reservoir, and the interface energy includes what that gained; had the two crystals been their only source, with pure elements left over, the same cells would give −0.31 J/m², or less if those elements reacted in turn", "the valence edge is the highest level on the k-mesh, without spin–orbit coupling, so the gap and the hole barrier may be a little over this method's converged values"]}, "run_times": ["structure search with the learned potential PET-MAD, 2 runs (218 to 223 atoms): 995 to 1,296 s each on 16 vCPUs (AMD EPYC).", "r²SCAN relaxation, 2 runs (218 to 223 atoms): 265 to 298 s each on 16 vCPUs (AMD EPYC, Intel Xeon).", "r²SCAN single point (223 atoms): 320 s on 60 vCPUs (AMD EPYC).", "r²SCAN single point (218 atoms): 154 s on 60 vCPUs (AMD EPYC)."]}